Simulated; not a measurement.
{"formula": "Sc5S6", "space_group": "C2/m", "property": "surface energy and work function", "of": {"face": "(1 3 1)", "termination": "Sc5S6, with Sc5S6 at 2.59 Å beneath it as cut"}, "method": {"name": "r²SCAN on a slab", "program": "dft", "known_error": "In our r²SCAN tests, work functions were 0.2 eV too low on average and up to 0.7 (37 faces of 16 crystals), and five elements' mean surface energies within 21% of measurement; compounds' are untested."}, "notes": ["The surface stress is rough: in our test on one face of a metal, it went from 0.8 to 1.9 N/m with the mesh and the thickness.", "The cut breaks 12.4 Sc–S (2.57 to 2.61 Å) bonds per nm², for the two new faces together.", "The slab is bare and stoichiometric. A learned potential (PET-OMat) chose its cut and starting positions, from which r²SCAN relaxed it. A reconstruction may have been missed, and no other thickness was tried."], "structure": {"cell": {"a": 6.364, "b": 11.001, "c": 6.349, "beta": 109.54}, "sites": [["Sc", "2a", 0, 0, 0], ["Sc", "4g", 0, 0.3371, 0], ["Sc", "4h", 0, 0.1655, 0.5], ["S", "4i", 0.2494, 0, 0.7471], ["S", "8j", 0.2488, 0.1674, 0.2485]], "relaxed_in": "r²SCAN", "starting_structure": "a calculated one from the Alexandria database", "slab": {"atoms": 44, "thickness_A": 10.4, "surface_cell": {"a": 8.2, "b": 10.38, "gamma": 71.6}}}, "values": {"surface_energy_J_per_m2": 0.62, "work_function_eV": 3.14, "tensile_surface_stress_averaged_over_directions_N_per_m": 1.4, "outer_atoms_move_out_from_slab_middle_A": {"Sc": -0.18, "S": {"least": 0.06, "greatest": 0.33}}}, "ground_state": {"method": "r²SCAN", "program": "dft", "energy_above_hull_meV_per_atom": 0, "magnetic_order": "none"}, "run_times": {"this_property": ["The learned potential PET-OMat, first guess at the structure, which DFT may not use (11 atoms): 9 s on 4 vCPUs (AMD EPYC).", "The learned potential PET-OMat, screening and relaxations of candidate slabs, 3 runs (at most 112 atoms): from 28 s (1 face) to 5.2 min (17 faces) on 16 vCPUs, summing to 7.1 min.", "r²SCAN relaxation in a fixed cell, 3 runs (cell with vacuum): from 26 s (22 atoms, 36 k-points, 4 steps) to 46 s (44 atoms, 20 k-points, 5 steps) on 16 vCPUs (AMD EPYC), summing to 1.7 min.", "r²SCAN single point, 5 runs: from 16 s (11 atoms, 891 k-points) to 47 s (44 atoms, 42 k-points, cell with vacuum) on 16 vCPUs (AMD EPYC), summing to 2.6 min.", "r²SCAN single point (11 atoms, 1,050 k-points): 77 s on 4 vCPUs (AMD EPYC 9R45).", "Together these used 3.1 vCPU-hours.", "These runs were for 3 cuts of its faces together."]}}